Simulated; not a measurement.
{"formula": "HgFe2Br6Cl2", "space_group": "P-3", "property": "one free layer's structure and bands, and the energy to peel it off the crystal", "method": {"name": "r²SCAN+U+rVV10 (U = 2.5 eV on Fe), with HSE06 for the gap that is marked so", "program": "dft", "known_error": "Layers with moments or a Hubbard U are all but untested against measurement, and in our tests of r²SCAN+rVV10 on others its exfoliation energies lay within the wide scatter of measurements for three crystals and 35% under the one measurement for a fourth, the gaps of 11 monolayers were on average a fifth narrower than tunnelling spectra give on a substrate (which itself narrows them), and the ionisation energies of three dichalcogenides were within 0.15 eV of the usual values on a substrate, so that with the narrow gaps their affinities came out 0.4 to 0.6 eV too large, while wide-gap BN's ionisation energy was 1.5 eV too small. Those tests were all without HSE06."}, "notes": ["The gap is called direct or indirect in the zone of the layer's magnetic cell.", "X lies along the layer's a, and Y along its b.", "Here k is in the reciprocal vectors of the layer's cell.", "The layer's gap and levels depend on the Hubbard U, and on the program: in our tests on three such layers, two programs' gaps differed by 0.03 to 0.5 eV.", "The layer's other figures leave out spin–orbit coupling.", "The free layer keeps the order of spins that it has within the crystal, and no other was tried.", "The crystal's spins or orbitals distort it. The bulk structure given here averages that out, but the layer keeps it, and its strain and contacts are counted from the distorted crystal.", "The shortest contact between the crystal's layers is Br–Cl.", "The layer was relaxed with about 14 Å of vacuum between its images, keeping its symmetry, and wasn't tested for distortions or unstable vibrations. Its cell is converged to about 0.3% by its stress, with any steps made between relaxations in fixed cells.", "The space group and the ground state are the bulk crystal's, as are the sizes of the errors in the later notes, though their warnings about the method hold for the layer too.", "The remaining notes are on the crystal's structure and ground state.", "In our tests on five chlorides and bromides, the gap in r²SCAN with a U was up to 1.5 eV too narrow.", "r²SCAN+U+rVV10 can choose the wrong magnetic order, or give one to a crystal that really has none."], "caution": "Some of these results are doubtful; see the notes after them.", "values": {"exfoliation_energy_meV_per_Å2": 10.9, "exfoliation_energy_meV_per_atom": 38, "layer_band_gap_eV": 1.91, "layer_gap_is_direct": null, "layer_least_direct_gap_eV": 1.98, "layer_least_direct_gap_at": "a point near k = (0.47, −0.22)", "layer_band_gap_hse06_eV": 2.59, "layer_band_gap_with_spin_orbit_eV": 1.82, "layer_ionisation_energy_eV": 8.02, "layer_electron_affinity_eV": 6.11, "layer_magnetic_order": "antiferromagnetic", "layer_thickness_between_outermost_nuclei_Å": 9.15, "layer_strain_when_freed_percent": 0.0, "layer_spacing_in_the_crystal_Å": 9.27, "shortest_contact_between_layers_Å": 3.72}, "structure": {"free_layer": {"layer_group_in_its_standard_setting": "p-3", "cell": {"a": 6.672, "b": 11.552, "gamma": 90.06}, "columns": ["element", "x", "y", "height_Å", "moment_within_its_sphere_μB"], "atoms": [["Hg", 0.0, 0.0, 0.0, -0.01], ["Hg", 0.5, 0.5, 0.0, 0.01], ["Fe", 0.0008, 0.6671, -2.444, 3.79], ["Fe", 0.5008, 0.1671, -2.444, -3.79], ["Fe", 0.4992, 0.8329, 2.444, -3.79], ["Fe", 0.9992, 0.333, 2.444, 3.79], ["Br", 0.3386, 0.6735, -1.661, 0.1], ["Br", 0.8386, 0.1735, -1.661, -0.1], ["Br", 0.3421, 0.995, -1.651, -0.11], ["Br", 0.842, 0.495, -1.651, 0.11], ["Br", 0.3229, 0.3328, -1.649, -0.09], ["Br", 0.8229, 0.8328, -1.649, 0.09], ["Br", 0.1771, 0.1672, 1.649, 0.09], ["Br", 0.6771, 0.6672, 1.649, -0.09], ["Br", 0.158, 0.505, 1.651, 0.11], ["Br", 0.658, 0.005, 1.651, -0.11], ["Br", 0.1614, 0.8265, 1.661, -0.1], ["Br", 0.6614, 0.3265, 1.661, 0.1], ["Cl", 0.499, 0.1676, -4.577, -0.21], ["Cl", 0.999, 0.6676, -4.577, 0.21], ["Cl", 0.001, 0.3324, 4.577, 0.21], ["Cl", 0.501, 0.8324, 4.577, -0.21]], "relaxed_in": "r²SCAN+U+rVV10 (U = 2.5 eV on Fe)"}, "bulk_crystal": {"cell": {"a": 6.671, "c": 9.273}, "sites": [["Hg", "1a", 0, 0, 0], ["Fe", "2d", "1/3", "2/3", 0.2636], ["Br", "6g", -0.0097, 0.3355, 0.1783], ["Cl", "2d", "1/3", "2/3", 0.4945]], "relaxed_in": "r²SCAN+U+rVV10 (U = 2.5 eV on Fe)", "starting_structure": "a calculated one from the Alexandria database"}}, "ground_state": {"method": "r²SCAN+U+rVV10", "program": "dft", "energy_above_hull_meV_per_atom": 86, "magnetic_order": "antiferromagnetic"}, "notes_on_the_results": {"notes": ["The layer's gap comes out indirect, with its valence top at Γ and its conduction bottom at X, but by under 0.1 eV, too little for the method to settle.", "In HSE06, by the DFT code, at the same positions and without spin–orbit coupling, the layer's gap is 2.59 eV. The crystal's gap in HSE06 is 2.53 eV.", "In the DFT code's r²SCAN+U+rVV10, the layer's gap is 1.82 eV with spin–orbit coupling and 1.91 eV without. The run with the coupling was started with the spins along the layer's normal.", "The cell given is the layer's magnetic one, with 2 times the area of its chemical cell.", "The remaining notes are on the crystal's structure and ground state.", "In its magnetic order, a distortion shifts atoms by up to 0.01 Å, which is averaged out in the structure that is given."]}, "run_times": {"this_property": ["r²SCAN+U+rVV10 single point, 7 runs (22 atoms, spin-polarised): from 16 s to 49 s (both of those: 24 k-points) on 16 vCPUs (Intel Xeon), summing to 3.1 min.", "r²SCAN+U+rVV10 relaxation in a fixed cell, 4 runs (22 atoms, 8 k-points, spin-polarised, cell with vacuum, 4 steps): 26 to 49 s each on 16 vCPUs (Intel Xeon), summing to 2.3 min.", "r²SCAN+U+rVV10 single point with band energies, 5 runs (22 atoms, spin-polarised, cell with vacuum): from 35 s (6 k-points, bands at 14 k-points) to 3.2 min (8 k-points, bands at 58 k-points) on 16 vCPUs (Intel Xeon), summing to 10 min.", "HSE06 single point with band energies, 2 runs (22 atoms, spin-polarised): 99 s (4 k-points, bands at 3 k-points, cell with vacuum) and 1.8 min (12 k-points, bands at 2 k-points) on 32 vCPUs (Intel Xeon).", "r²SCAN+U+rVV10+SOC single point with band energies (22 atoms, 6 k-points, bands at 14 k-points, cell with vacuum): 2.2 min on 16 vCPUs (Intel Xeon).", "Together these used 6.6 vCPU-hours."]}}